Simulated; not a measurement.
{"formula": "PbY2CoO6", "space_group": "P2_1/c", "property": "orbital make-up of the electronic states", "method": {"name": "r²SCAN+U (U = 2.3 eV on Co), with Löwdin's projections of the states", "program": "our DFT code", "known_error": "In our tests on eleven compounds of Cr to Ni, VASP's U, which acts on other orbitals than our DFT code's, gave the d states 1 to 9 points more of the valence edge, in one made the lowest empty state another band's, and moved the d states' centre up by up to 0.4 eV and the anion's p down by up to 0.6 in the five where those were compared, while another choice of orbitals often changes a share by 10 to 60% of itself."}, "notes": ["Our DFT code projects the states on free atoms' orbitals, made orthogonal by Löwdin's method, and our own script averages over energy, so counts and shares are approximate.", "A shell's centre is the mean energy of the middle 80% of its filled states, over all its element's atoms, and its marks are the means around their 10% and 90% points. Its count includes its share of the bonds, so a formally empty shell has one too.", "What a shell has below the lowest energy that is counted, as in the 2s bands of N, O and F, is left out, so its count can be short.", "Energies are from the valence-band top, and states are counted down to −12 eV, or −17 for Pb 6s. A shell may have gaps between its marks, so its centre is a mean and needn't be a level. Weight in a distant band can pull a mark far out, and the centre too.", "The U lowers the filled states of the shell that it acts on and raises the empty ones, so these figures depend on its size.", "The shares of the highest filled and the lowest empty state are means over any states that are degenerate with them. Those within 0.3 eV can differ, since a flatter band nearby can outweigh that state.", "The rest of the states lies in shells that aren't named, such as most elements' outer s, or in no orbital, as between the atoms. At the lowest empty state it is so large that the named shells are a poor description. Most metals' empty p shells aren't projected on, so their neighbours' counts and shares take in part of that weight.", "The d shell of Y is wide enough to take in part of the neighbours' states, so its weight in the filled states can be too high.", "These states are calculated without spin–orbit coupling, which would split Pb 6p.", "The remaining notes are on the crystal's structure and ground state.", "In our tests on oxides, the gap in r²SCAN with a U missed measured ones by 0.5 eV on average, and was about as often too wide as too narrow.", "r²SCAN+U can choose the wrong magnetic order, or give one to a crystal that really has none."], "caution": "The crystal's structure or ground state is in some doubt; see the notes after the results.", "values": {"filled_shells": {"Pb 6s": {"electrons_per_atom": 0.9, "centre_eV": -7.83, "lower_mark_eV": -8.0, "upper_mark_eV": -5.1}, "Pb 6p": {"electrons_per_atom": 0.9, "centre_eV": -4.21, "lower_mark_eV": -5.3, "upper_mark_eV": -2.3}, "Y 4d": {"electrons_per_atom": 1.2, "centre_eV": -3.3, "lower_mark_eV": -5.4, "upper_mark_eV": -1.7}, "Co 3d": {"electrons_per_atom": 7.2, "centre_eV": -2.58, "lower_mark_eV": -5.0, "upper_mark_eV": -0.3}, "O 2p": {"electrons_per_atom": 5.0, "centre_eV": -2.71, "lower_mark_eV": -4.9, "upper_mark_eV": -1.2}}, "shares_within_0.3_eV_of_the_valence_band_top_percent": {"Co 3d": 55, "O 2p": 40, "Y 4d": 1, "the rest": 2}, "shares_within_0.3_eV_of_the_conduction_band_bottom_percent": {"O 2p": 39, "Pb 6s": 26, "Y 4d": 1, "Co 3d": 1, "the rest": 33}, "shares_of_the_highest_filled_state_percent": {"O 2p": 50, "Co 3d": 46, "Y 4d": 1, "the rest": 2}, "shares_of_the_lowest_empty_state_percent": {"O 2p": 35, "Pb 6s": 24, "Co 3d": 1, "the rest": 40}}, "structure": {"cell": {"a": 5.428, "b": 5.751, "c": 9.594, "beta": 122.02}, "sites": [["Pb", "2a", 0, 0, 0], ["Y", "4e", 0.2861, 0.0696, 0.756], ["Co", "2d", 0.5, 0, 0.5], ["O", "4e", 0.1064, 0.0655, 0.2499], ["O", "4e", 0.2788, 0.6934, 0.0804], ["O", "4e", 0.3854, 0.1976, 0.069]], "relaxed_in": "r²SCAN+U (U = 2.3 eV on Co)", "starting_structure": "a calculated one from the Open Quantum Materials Database"}, "ground_state": {"method": "r²SCAN+U", "program": "our DFT code", "energy_above_hull_meV_per_atom": 74, "magnetic_order": "antiferromagnetic"}, "notes_on_the_results": {"notes": ["The remaining notes are on the crystal's structure and ground state.", "The electrons with a U may settle in several states, and this is the lowest that a search found in this cell."]}, "run_times": {"this_property": ["Our DFT code, r²SCAN+U single point with density of states (40 atoms, 48 k-points, 7×7×7 k-mesh for the density of states, spin-polarised): 2.0 min on 16 vCPUs (AMD EPYC)."]}}